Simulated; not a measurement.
{"formula": "RbMnSn2Br8", "space_group": "P-1", "property": "band gap", "method": {"name": "HSE06, without phonons or spin–orbit coupling", "program": "dft", "known_error": "In our tests HSE06 left no gap in two magnets that are measured to have one of about 1 eV or more."}, "notes": ["The calculation keeps the crystal's symmetry, so it could miss a gap that needs orbitals or charges to order, or atoms to pair.", "The remaining notes are on the crystal's structure and ground state.", "r²SCAN+U+rVV10 can choose the wrong magnetic order, or give one to a crystal that really has none."], "caution": "The crystal's structure or ground state is in some doubt; see the notes after the results.", "structure": {"cell": {"a": 6.746, "b": 7.116, "c": 8.735, "alpha": 82.24, "beta": 70.75, "gamma": 90.67}, "sites": [["Rb", "1a", 0, 0, 0], ["Mn", "1b", 0, 0, 0.5], ["Sn", "2i", 0.4637, 0.3972, 0.2585], ["Br", "2i", 0.1482, 0.2837, 0.5852], ["Br", "2i", 0.2168, 0.7767, 0.6381], ["Br", "2i", 0.2261, 0.5591, 0.059], ["Br", "2i", 0.3484, 0.0533, 0.2118]], "relaxed_in": "r²SCAN+U+rVV10 (U = 1.7 eV on Mn)", "starting_structure": "a calculated one from the Alexandria database"}, "values": {"band_gap_eV": 0.0, "sizes_of_the_largest_moments_within_atomic_spheres_μB": {"Mn": 4.36}}, "ground_state": {"method": "r²SCAN+U+rVV10", "program": "dft", "energy_above_hull_meV_per_atom": 124, "band_gap_eV": 0.0, "band_gap_with_spin_orbit_eV": 0.0, "magnetic_order": "antiferromagnetic", "kind_of_order_is_decided_in_this_method": false}, "notes_on_the_results": {"notes": ["The bands touch, cross or nearly do, so any gap is under 0.05 eV.", "The band edges aren't followed once the gap has closed, so how far the bands overlap or have crossed is unknown.", "The remaining notes are on the crystal's structure and ground state.", "The magnetic order is undecided, since the lowest states are too close to rank with confidence.", "The ground state's Fermi level lies about 0.3 eV below a gap of about 2.8 eV, with 2 holes between them for every 24 atoms.", "The crystal comes out as a metal with its U, which suits insulators: a U favours moments, and an order of charges or orbitals that would open a gap can be missed."]}, "run_times": {"this_property": ["HSE06 single point with band energies, 4 runs (24 atoms, 12 k-points, spin-polarised): from 79 s (bands at 11 k-points) to 2.1 min (bands at 14 k-points) on 32 vCPUs (Intel Xeon), summing to 7.2 min.", "PBEsol+U single point, 2 runs (24 atoms, 4 k-points, spin-polarised): 17 to 20 s each on 4 vCPUs (Intel Xeon).", "PBEsol+U search for the lowest filling of the orbitals (24 atoms, 4 k-points, spin-polarised, light settings): 59 s on 4 vCPUs (Intel Xeon).", "Together these used 4.0 vCPU-hours."]}}